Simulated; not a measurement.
{"formula": "Na4P2S6", "space_group": "C2/m", "property": "spin–orbit splittings at the band edges", "method": {"name": "r²SCAN with spin–orbit coupling", "program": "dft", "known_error": "In our tests on 11 semiconductors with no atom heavier than tellurium, r²SCAN's split-off energies were typically 5% under the measured ones (in Carrier and Wei, arXiv:cond-mat/0403409), while its gaps are usually too narrow, and its spin splittings have had only one test against measurement (Sakano et al., arXiv:1205.3005)."}, "notes": ["The bands, and so the gap, were made self-consistent with spin–orbit coupling, with no atom moved.", "The crystal has an inversion, which with time reversal keeps every level twofold, so no band's spins are split.", "Coordinates of k are in the reciprocal axes of the conventional cell.", "The remaining notes are on the crystal's structure and ground state.", "The gap in r²SCAN is typically 20 to 30% too narrow, by our tests."], "caution": "The crystal's structure or ground state is in some doubt; see the notes after the results.", "values": {"r²SCAN_gap_without_the_coupling_eV": 3.19, "r²SCAN_gap_with_the_coupling_eV": 3.19, "valence_top_at": "zone-boundary point k = (0, 1, 0)", "conduction_bottom_at": "zone-boundary point k = (0, 0, 0.5)", "valence_spin_splitting_meV": 0, "valence_spin_splitting_coefficient_α_eV_Å": 0, "conduction_spin_splitting_meV": 0, "conduction_spin_splitting_coefficient_α_eV_Å": 0}, "structure": {"cell": {"a": 6.747, "b": 11.214, "c": 7.53, "beta": 107.03}, "sites": [["Na", "4g", 0, 0.1627, 0], ["Na", "4h", 0, 0.3159, 0.5], ["P", "4i", 0.4457, 0, 0.8421], ["S", "4i", 0.2947, 0, 0.2426], ["S", "8j", 0.2232, 0.3488, 0.2314]], "relaxed_in": "r²SCAN", "starting_structure": "a calculated one from the Materials Project"}, "ground_state": {"method": "r²SCAN", "program": "dft", "energy_above_hull_meV_per_atom": 0, "magnetic_order": "none"}, "notes_on_the_results": {"notes": ["Without the coupling, neither edge is a threefold level that lies clear of the other bands, so no split-off energy is given.", "The remaining notes are on the crystal's structure and ground state.", "Learned potentials relaxed some other structures of this formula and put them higher, and DFT didn't calculate them, so one may still be lower."]}, "run_times": {"this_property": ["r²SCAN+SOC single point with band energies (12 atoms, 32 k-points, with a search for the band edges over many further k-points): 7 s on 16 vCPUs (Intel Xeon)."]}}